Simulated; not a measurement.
{"material": "amorphous Si₅₅Ge₁₉Nb₁₅Ga₁₁ oxide", "nominal_atomic_percent": {"Ga": 3.64, "Ge": 6.29, "Nb": 4.97, "O": 66.89, "Si": 18.21}, "how_its_cells_were_made": "The learned potential PET-MAD-S 1.6 cooled 6 melts of about 98 atoms (starting temperature 3600 to 4300 K) at 80 to 95 K/ps, with its pressure corrected to DFT's, to 45% of their starting temperature, and then to 300 K in a few ps. VASP, in r²SCAN+rVV10 without spin, then relaxed each glass's atoms and volume at 0 K. Springs kept the hot anions from pairing. So fast a quench leaves more disorder than a real glass has, and the composition may really crystallise or unmix.", "cell": "Number 2 of 6. One cell's values scatter about the glass's.", "atoms_in_the_cell": {"Ga": 4, "Ge": 7, "Nb": 4, "O": 66, "Si": 18}, "structure": {"method": "A learned potential's quench, last relaxed in r²SCAN+rVV10 by our DFT code.", "cubic_cell_side_angstrom": 11.442, "positions_angstrom": {"Ga": [[4.81, 6.86, 3.85], [0.5, 4.91, 5.02], [0.81, 2.14, 3.78], [6.59, 6.78, 5.99]], "Ge": [[2.05, 3.15, 9.17], [4.5, 11.43, 0.51], [11.01, 11.28, 7.64], [11.38, 9.16, 5.27], [7.24, 3.68, 1.41], [4.32, 2.82, 11.03], [0.99, 6.31, 2.31]], "Nb": [[3.37, 4.08, 2.01], [7.36, 7.15, 2.1], [2.03, 7.87, 11.31], [1.47, 11.26, 10.28]], "O": [[0.91, 6.37, 3.99], [8.15, 8.86, 2.51], [9.47, 1.25, 0.99], [7.26, 10.04, 8.48], [6.16, 8.35, 6.73], [7.69, 10.33, 5.86], [11.32, 8.02, 6.59], [11.21, 3.46, 4.39], [1.37, 9.32, 4.32], [8.45, 3.93, 5.02], [10.25, 5.59, 10.85], [9.0, 4.01, 1.17], [3.49, 7.81, 4.58], [6.71, 7.73, 0.36], [3.5, 1.23, 7.08], [11.01, 10.72, 6.0], [4.57, 0.77, 2.07], [7.27, 2.45, 0.12], [2.26, 3.25, 3.11], [7.58, 1.41, 5.06], [4.45, 4.92, 3.55], [8.09, 0.17, 10.48], [1.38, 6.36, 10.46], [11.34, 5.13, 1.68], [5.93, 3.39, 5.21], [11.05, 6.28, 8.55], [1.73, 3.05, 7.49], [3.72, 3.62, 9.57], [5.18, 3.73, 0.88], [1.09, 10.93, 8.44], [10.18, 8.77, 4.09], [1.95, 1.57, 9.91], [8.19, 1.11, 8.05], [5.18, 7.75, 2.21], [8.93, 11.09, 3.71], [1.31, 9.18, 10.35], [0.06, 0.13, 11.39], [9.15, 6.62, 1.62], [7.76, 5.76, 6.86], [4.99, 5.83, 5.79], [9.13, 3.64, 7.59], [3.21, 10.16, 5.93], [9.81, 10.56, 8.68], [1.69, 1.53, 5.25], [7.11, 2.81, 2.92], [9.42, 2.38, 9.94], [3.75, 10.11, 3.35], [6.33, 10.91, 3.64], [5.43, 10.94, 6.96], [1.23, 5.65, 6.53], [6.84, 5.35, 1.83], [5.47, 10.0, 0.62], [10.37, 10.26, 1.81], [0.27, 1.03, 2.48], [2.92, 10.86, 0.01], [3.93, 7.97, 11.32], [2.57, 5.74, 1.63], [4.45, 0.75, 4.77], [6.69, 6.96, 4.07], [1.07, 7.88, 1.48], [4.9, 1.2, 10.75], [3.39, 3.59, 5.64], [2.86, 2.91, 0.6], [0.67, 4.03, 9.75], [10.23, 5.58, 6.08], [10.75, 1.57, 7.72]], "Si": [[8.85, 4.7, 6.39], [9.88, 5.32, 0.98], [9.42, 9.72, 3.0], [7.31, 2.9, 4.52], [2.96, 9.31, 4.56], [2.57, 2.34, 6.3], [7.6, 11.31, 4.58], [8.31, 11.16, 8.93], [6.62, 9.84, 7.0], [4.13, 0.03, 6.21], [8.58, 1.6, 11.12], [0.08, 5.53, 9.88], [9.37, 2.22, 8.31], [5.27, 8.39, 0.72], [4.69, 4.39, 5.14], [11.37, 6.45, 6.98], [4.79, 11.35, 3.44], [10.75, 0.35, 1.42]]}}, "density": {"method": "The volume that VASP's r²SCAN+rVV10 gave after the learned potential's quench.", "known_error": "It was 4% from the measured density (root mean square) in 45 oxide glasses and dense films.", "g_per_cm3": 3.02}, "thermal_conductivity": {"method": "Calculated by the harmonic theory of Allen and Feldman, in r²SCAN+rVV10 without spin, by our plane-wave PAW DFT code. That relaxed the cell's atoms again at its volume, to 0.003 eV/Å, and found its force constants by perturbation theory, at 500 eV and Γ. They were interpolated to 4×4×4 wavevectors, with the long-ranged forces of the Born charges. A mode's diffusivity sums its couplings to the others by the heat flux, and we gave that sum's delta function a Gaussian's standard deviation of 1.3 meV, which is four spacings of the lower half of the modes. The modes have Bose–Einstein statistics, and the structure is frozen at every temperature. Anharmonicity, the long free paths of sound waves, any electrons' heat and a film's interfaces are left out.", "known_error": "It usually reads low, and it failed its check on films. For about 55 bulk oxide glasses at room temperature, it gave a median 0.8 of the measured value, and 0.65 to 1.1 for eight in ten. About a quarter of those were measured as diffusivities, which we multiplied by our own heat capacities. For 19 oxide and nitride films the median was 0.8 too, but that range was 0.5 to 1.6, and it predicted the changes between one laboratory's films no better than assuming none. In–Zn and In–Ga–Zn oxides read 0.45 to 0.75, and no oxide of Hf or Zr could be checked. Other temperatures are nearly unchecked, and the cold values can be much lower still, as Si₃N₄'s was at 100 K.", "at_300_k_w_per_m_k": 0.672, "along_x_y_and_z_at_300_k_w_per_m_k": [0.638, 0.732, 0.647], "by_temperature_w_per_m_k": {"100 K": 0.396, "150 K": 0.512, "200 K": 0.584, "250 K": 0.634, "300 K": 0.672, "400 K": 0.725, "500 K": 0.759, "600 K": 0.781}}, "dielectric_response": {"method": "Perturbation theory in r²SCAN+rVV10 by our DFT code, on a shifted 2×2×2 mesh, with the ions' part from the harmonic modes at Γ. One soft mode can dominate that part in a cell.", "known_error": "These weren't themselves checked against measurements. In 356 oxide cells both constants were a median 2% above those of a method in VASP, whose static constant erred by about 25% against measured oxides. That one was 1.6 to 1.8 times too high for five of nine films with much La or Zr, and only 0.4 to 0.6 of the four highest measured constants, those of Nb₂O₅, SrTa₂O₆, LaLuO₃ and a bismuth borate.", "electronic_dielectric_constant": 2.57, "static_dielectric_constant": 5.9, "mean_born_charges_e": {"Ga": 2.71, "Ge": 3.42, "Nb": 4.82, "O": -1.73, "Si": 3.32}}, "run_times": ["r²SCAN+rVV10 relaxation, perturbation theory with a field and Allen–Feldman sums in our DFT code (99 atoms): 600 s on 16 vCPUs (AMD EPYC)."]}